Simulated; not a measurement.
{"formula": "YCoIr", "space_group": "Imma", "property": "magnetic moments under pressure", "method": {"name": "r²SCAN, from cells of slightly less and more volume with the shape and atoms relaxed, at 0 K", "program": "dft", "known_error": "In our tests of r²SCAN on three strongly magnetic metals, the net moment's fall with pressure was within 12% of the measured one in two of them, but three times too small in YFe₂, and in 29 crystals whose d ln m/d ln V was 1 or more, another meta-GGA found no magnetic order in half, and typically differed by a factor of two in the rest."}, "notes": ["The values leave out spin–orbit coupling.", "The remaining notes are on the crystal's structure and ground state.", "r²SCAN puts the magnetic metals Cr, Fe and Co too low in energy beside many of their compounds, so one that has been made can seem unstable, most of all where that element is among its competing phases.", "r²SCAN can give a metal moments that are too large, or that the real one lacks, and can choose the wrong order."], "caution": "Some of these results are doubtful; see the notes after them.", "values": {"log_moment_slope_with_log_volume": 1.22, "hydrostatic_bulk_modulus_GPa": 156}, "structure": {"cell": {"a": 5, "b": 5.575, "c": 7.234}, "sites": [["Y", "4e", 0, 0.25, 0.6196], ["Co", "4c", 0.25, 0.25, 0.25], ["Ir", "4a", 0, 0, 0]], "relaxed_in": "r²SCAN", "starting_structure": "a calculated one from the Alexandria database"}, "ground_state": {"method": "r²SCAN", "program": "dft", "energy_above_hull_meV_per_atom": 7, "magnetic_order": "ferromagnetic"}, "notes_on_the_results": {"notes": ["With 2% less and more volume (steps of 0.02 in ln V), and the shape and atoms relaxed, in the same magnetic order, the pressure changes by +3.26 and −2.97 GPa, which is a bulk modulus of 156 GPa. Each 1% of volume changes a by 0.29%, b by 0.41% and c by 0.30%.", "The integral of the spin density's size, which is 0.83 μB per atom, changes by −2.39% when squeezed and by +2.49% when stretched, so d ln m/d ln V is 1.22. The net moment changes by −0.033 and +0.035 μB per formula unit.", "Its elastic constants didn't settle whether the structure is mechanically stable, and these results are for it with its symmetry kept."]}, "run_times": {"this_property": ["r²SCAN relaxation in a fixed cell, 6 runs (6 atoms, 10×10×10 k-mesh, spin-polarised): from 15 s (2 steps) to 26 s (3 steps) on 16 vCPUs (AMD EPYC), summing to 2.0 min."]}}